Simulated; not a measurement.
{"formula": "CsSrCrS4", "space_group": "P2_1/m", "property": "magnetic ground state among collinear orders", "method": {"name": "r²SCAN+rVV10", "program": "dft", "known_error": "On metals of V to Ni other than oxides and halides in our tests, it told rightly whether a magnet has a net moment or is an antiferromagnet in 82 of 96, made strong magnets' net moments 14% too large on average, and gave moments to 13 of 22 that have no magnetic order. Its competing phases and elements may have used any of our builds. Put on one zero, their energies agreed within 0.13 meV per atom in nine of ten, but about one magnetic run in fifty ended in another state."}, "notes": ["The moments are spins alone, and a site's is that within a sphere whose radius is about 0.4 of its atom's shortest bond.", "A label such as S2 counts that element's sites, in the structure's order.", "The polarisation is averaged over about 0.1 eV.", "Without a U, r²SCAN+rVV10 can turn an insulating sulfide or selenide with moments into a metal, as r²SCAN did GaV₄S₈ in our tests, though most such metals had no gap in HSE06 either.", "r²SCAN+rVV10 can give a metal moments that are too large, or that the real one lacks, and can choose the wrong order."], "caution": "Some of these results are doubtful; see the notes after them.", "values": {"magnetic_order": "ferromagnetic", "kind_of_order_is_decided_in_this_method": false, "net_moment_μB_per_formula_unit": 1.0, "magnetisation_T": 0.061, "site_moments_μB": {"Cr": 1.07, "S2": -0.05, "S3": -0.05}, "spin_polarisation_at_fermi_level_percent": 100, "whole_band_gap_of_the_insulating_spin_eV": 1.77, "list_of_orders": [{"order": "parallel spins", "energy_meV_per_magnetic_atom": 0}, {"order": "spins opposed in none of the Cr–Cr pairs at 5.65 Å, none at 6.01 Å and all at 6.46 Å", "energy_meV_per_magnetic_atom": 1.6}, {"order": "spins opposed in half of the Cr–Cr pairs at 5.65 Å, none at 6.01 Å and half at 6.46 Å", "energy_meV_per_magnetic_atom": 7.2}, {"order": "spins opposed in all of the Cr–Cr pairs at 5.65 Å, none at 6.01 Å and none at 6.46 Å", "energy_meV_per_magnetic_atom": 17.8}]}, "structure": {"cell": {"a": 6.262, "b": 6.685, "c": 9.777, "beta": 110.99}, "sites": [["Cs", "2e", 0.165, 0.25, 0.4111], ["Sr", "2e", 0.2803, 0.25, 0.9738], ["Cr", "2e", 0.6664, 0.25, 0.803], ["S", "2e", 0.8462, 0.25, 0.0347], ["S", "2e", 0.8889, 0.25, 0.6856], ["S", "4f", 0.4506, -0.0026, 0.7558]], "relaxed_in": "r²SCAN+rVV10", "starting_structure": "a calculated one from the Alexandria database"}, "ground_state": {"method": "r²SCAN+rVV10", "program": "dft", "energy_above_hull_meV_per_atom": 111}, "notes_on_the_results": {"notes": ["By their coarse meshes of k-points, the list's energies can be several meV off.", "The magnetic order is undecided, since the lowest states are too close to rank with confidence. One of them has opposed spins and no net moment, and the values are for another.", "This is the lowest state found from 22 collinear starts. The list's distances and energies, per Cr, are from rougher runs with fewer k-points, on the structure relaxed from parallel spins. With the full k-points, and relaxed only where that promised a gain, the best other state lies 1.8 meV per Cr higher. The list leaves out further states, from +22 up.", "It is a half-metal, with its gap in the minority spin."]}}